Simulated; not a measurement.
{"title": "A matched pair for the selective deposition of B-doped Si or SiGe: B₂H₆, with no inhibitor, on bare Ge and on SiO₂", "precursor": "B₂H₆ [diborane]", "series": ["Selective deposition: B₂H₆ [diborane], with no inhibitor, on two surfaces. The first is each member in turn, and the second is amorphous SiO₂ with 4.1 OH per nm²", "Selective deposition: each precursor, with no inhibitor, on two surfaces. The first is bare Ge(100), with buckled dimers (p(2×2)), and the second is amorphous SiO₂ with 4.1 OH per nm²"], "method": "Plane-wave PAW DFT, on periodic slabs. Learned potentials quenched any glass and proposed the poses and paths, and r²SCAN+rVV10 refined the lowest, so it gives the structures, bond lengths and charges. The other functionals' energies are single points on those structures, with hybrids only where the slab has a gap. A lower pose or path may exist, and only a few sorts of first reaction were searched.", "known_errors": "Such calculations failed our test of whether they predict a measured selectivity. A kinetic rule, which we fixed beforehand, turned their energies into a call of growth on one surface, on the other, or with no selectivity. It was right for 22 of 50 published cases (44%), where always saying “no selectivity” is right for 25. Of the 25 selective cases it got 6 and had 3 backwards, and it called 9 of the other 25 selective. Where all the functionals agreed it was right for 19 of 38. On 24 further cases it got 11, as does that same guess. This tests the slabs, the energies and that rule together, and says nothing of any one energy's accuracy. The simpler comparisons of rates that are given here weren't tested themselves, and neither they nor the methods' agreement should be read as a forecast of whether or where a film grows. Each surface is one small, ideal patch, which is taken to stay as it is. A rate is that of the most reactive site that was found, however scarce, so a face with few such sites can seem as reactive as one with many. Steps, grain boundaries, dirt, later reactions, the precursor's decomposition in the gas and the growth of nuclei are left out, so a ratio of first steps' rates isn't a film's selectivity. This method's transition states missed our check against measurements: r²SCAN+rVV10 put 18 of 19, mostly of small molecules on silicon and metals, lower against the gas than experiments do, and was off by 0.38 eV on average (76% of their mean size, or 3.7 decades in a rate at 250 °C), and rev-vdW-DF2 by 0.30 eV (59%). A second check judged r²SCAN+rVV10's mean errors by pass marks that we fixed beforehand. Its measurements are mostly of small molecules, and its desorptions mostly of weakly bound ones, near 200 K. The 55 free-energy barriers to desorption from metals were 22% off, mostly too high, which passes, but is no better than guessing one value for all (rev-vdW-DF2 was 30% off, mostly too low, and misses). Without Au and Ag r²SCAN+rVV10's error is 32%, which would miss. The 31 on bare oxides and graphite were 18% off, which passes (rev-vdW-DF2 was 29% off, and misses). The 20 prefactors of desorption were 1.5 decades off, mostly too high, which only just passes, but is no better than guessing one value for all. The 16 free-energy barriers to a first reaction on metals were 26% off, mostly too low, which misses (rev-vdW-DF2 was 26% off, mostly too low, and misses). The 14 free-energy barriers to a layer's decomposition on metals were 51% off, mostly too high, which misses, and is no better than guessing one value for all (rev-vdW-DF2 was 50% off, and misses). The worst was four times too high, in a perfect layer that left its fragments no free site, and 3 more layers gave no value. The 10 chances that a precursor reacts at a collision were 4.2 decades off, too high in 8, which misses, and is no better than guessing one value for all (rev-vdW-DF2 was 4.0 decades off, too high in 8, and misses). About half of those references are our estimates from the dose that saturates a face, whereas the calculation is for its best site. The 12 chances that H₂ or CH₄ reacts at a collision with a metal were 1.6 decades off, too high in 12, which passes (rev-vdW-DF2 was 1.0 decades off, too high in 10, and passes). The 43 full layers' densities were 27% off, which misses. On metals the outcome was right for 42 of 43 molecules that react on heating, and 18 of 27 that leave whole, which misses. Another 5 of its slowest cases hadn't ended. No rate was checked for a precursor of Mo, Ru or Hf, on a native oxide, or for any precursor on a layer. The SiO₂ slab isn't in its lowest form. The values here count from the slab as it was prepared, unless they say otherwise.", "definitions": "Energies are electronic ones, in eV, with no zero-point term. A binding energy, a top and a reaction energy count from the surface and the molecule apart, and are negative where they lie lower. A reaction's top is its highest saddle, or what stands in for one, and its products may lie higher still. Its barrier is that top above the whole molecule's bound state, as it's given. No barrier was searched between that state and the gas or a path's start, so the desorption barrier is taken as the binding's size. A reaction's values are those of the site where its path was followed, and its product may lie lower at another. A table of the fastest reaction's rates takes each method's own fastest at each temperature. A star marks what is bound to the surface, and ·H a molecule or ligand that has taken up a hydrogen.", "rates": {"about": "Rates are by transition-state theory, from each named method's energies on r²SCAN+rVV10's structures, with a value for each temperature. The spread is the range of the methods' logarithms. rev-vdW-DF2 and optB88-vdW are close kin, so their agreement shows little. Gases are ideal, with their translation, rigid rotation, symmetry number and spin. Calculated vibrations are r²SCAN+rVV10's harmonic ones, of the whole molecule and of the surface's light atoms that it engages. A small imaginary one counts as real, and any under 50 cm⁻¹ is raised to that. Every site is taken to cover 0.2 nm², to match the calculated one, to ignore its neighbours and to trap each molecule that strikes it while it's empty. Desorption follows from that by detailed balance. “At once” marks a constant over kT/h, about 10¹³ s⁻¹, where this theory fails and no spread is given. A reaction's rate is how fast an unreacted site is converted for good, if that were its only reaction. A product can fall back until its by-product leaves, or until a further step uses it up, which is assumed to take a second. Only the time that a site spends unreacted is counted, so a rate can exceed that step's. The rate includes the wait for a molecule, so it can't exceed the collisions, and methods that all reach that limit may still differ on the barrier. Tunnelling, other conformers and a weakly bound molecule's free gliding are left out, so the spread isn't the whole error. These are single steps on an ideal face, and not rates of growth.", "celsius": [400, 500, 600], "pressures_Pa": {"precursor": 10}}, "surfaces": {"bare Ge": {"is": "bare Ge(100), with buckled dimers (p(2×2))", "note": "The p(2×2) buckling stands in for the real face's closely related c(4×2).", "slab's_band_edges_from_the_vacuum_eV": {"r²SCAN+rVV10": {"highest_filled": -5.0, "lowest_empty": -4.58}, "HSE06-D3(BJ)": {"highest_filled": -5.1, "lowest_empty": -4.34}}}, "SiO₂": {"is": "amorphous SiO₂ with 4.1 OH per nm²", "note": "This is one patch of 1.5 nm² of one glass, whose sites differ from each other and from other patches'. It has strained small rings, and hollows about 5 Å deep.", "slab's_band_edges_from_the_vacuum_eV": {"r²SCAN+rVV10": {"highest_filled": -8.15, "lowest_empty": -1.93}, "HSE06-D3(BJ)": {"highest_filled": -9.09, "lowest_empty": -1.75}}}}, "precursor_on_the_clean_surfaces": {"bare Ge": {"cell": "1.28 nm², 72 atoms before the gas, 2×2 k-points and 510 eV", "doubts": ["Scissions were searched for within a row of dimers. One across the trough between two rows is given only if a pose fell that way, and its top might be lower, as one molecule's was by 0.25 eV."], "whole_molecule": {"held_by": "no bond or hydrogen bond, going by distances", "shortest_distances_Å": {"its H to the face's Ge": 2.1}, "binding_energy_eV": {"r²SCAN+rVV10": -0.38, "rev-vdW-DF2": -0.32, "optB88-vdW": -0.38, "HSE06-D3(BJ)": -0.46, "spread": "0.14 eV (37%)"}, "vibrations": "calculated", "desorption": {"log10_prefactor_per_second_at_500_C": 14.3, "log10_rate_constant_per_second": {"r²SCAN+rVV10": [12.6, 12.8, 13.0], "rev-vdW-DF2": [13.0, 13.2, "at once"], "optB88-vdW": [12.5, 12.8, 12.9], "HSE06-D3(BJ)": [11.9, 12.2, 12.5], "spread": [1.1, 1.0, null]}}}, "fastest_reaction_by_r²SCAN+rVV10_at_500_C": {"equation": "B₂H₆ → B₂H₅* + H*", "doubts": ["Some of these results are doubtful; see the notes after them."], "sort": "scission of its B–H bond", "lengths_at_its_top_Å": {"B–H, parting": 1.22, "B–Ge, forming": 2.4, "H–Ge, forming": 3.84}, "barrier_eV": {"r²SCAN+rVV10": 0.55, "rev-vdW-DF2": 0.62, "optB88-vdW": 0.7, "HSE06-D3(BJ)": 0.64, "spread": "0.15 eV (27%)"}, "top_eV": {"r²SCAN+rVV10": 0.18, "rev-vdW-DF2": 0.3, "optB88-vdW": 0.32, "HSE06-D3(BJ)": 0.18, "spread": "0.14 eV (78%)"}, "reaction_energy_eV": {"r²SCAN+rVV10": -1.29, "rev-vdW-DF2": -0.91, "optB88-vdW": -0.93, "HSE06-D3(BJ)": -1.31, "spread": "0.40 eV (31%)"}, "vibrations": "calculated", "log10_prefactor_per_second_at_500_C": 12.4, "notes_on_the_results": {"doubts": ["By r²SCAN+rVV10 at 500 °C its product mostly falls back, so its rate rests on the assumed further step, and would be higher if that is quicker."]}}, "log10_rate_of_the_fastest_reaction_per_site_per_second": {"r²SCAN+rVV10": [-1.7, -2.9, -3.8], "rev-vdW-DF2": [-4.6, -5.4, -6.0], "optB88-vdW": [-4.4, -5.3, -5.9], "HSE06-D3(BJ)": [-1.6, -2.8, -3.7], "spread": [3.0, 2.6, 2.3]}}, "SiO₂": {"cell": "1.45 nm², 101 atoms before the gas, 1×1 k-points and 540 eV", "whole_molecule": {"held_by": "no bond or hydrogen bond, going by distances", "shortest_distances_Å": {"its B to the face's H": 2.43}, "bader_charge_of_the_bound_molecule_e": 0.02, "binding_energy_eV": {"r²SCAN+rVV10": -0.38, "rev-vdW-DF2": -0.39, "optB88-vdW": -0.52, "HSE06-D3(BJ)": -0.44, "ωB97M-V": -0.41, "spread": "0.14 eV (37%)"}, "vibrations": "calculated", "desorption": {"log10_prefactor_per_second_at_500_C": 14.1, "log10_rate_constant_per_second": {"r²SCAN+rVV10": [12.5, 12.7, 12.8], "rev-vdW-DF2": [12.4, 12.7, 12.8], "optB88-vdW": [11.5, 11.8, 12.1], "HSE06-D3(BJ)": [12.0, 12.3, 12.5], "ωB97M-V": [12.2, 12.5, 12.7], "spread": [1.0, 0.9, 0.7]}}}, "fastest_reaction_by_r²SCAN+rVV10_at_500_C": {"equation": "O–H* + B₂H₆ → O–BH₂* + BH₃* + H₂, with further changes of bonds", "sort": "exchange of its H with the face's O–H", "lengths_at_its_top_Å": {"O–H, parting": 0.97, "B–H, parting": 1.71, "H–H, forming": 2.11, "B–O, forming": 1.73}, "barrier_eV": {"r²SCAN+rVV10": 0.89, "rev-vdW-DF2": 0.92, "optB88-vdW": 0.97, "HSE06-D3(BJ)": 0.95, "ωB97M-V": 0.98, "spread": "0.09 eV (10%)"}, "top_eV": {"r²SCAN+rVV10": 0.51, "rev-vdW-DF2": 0.53, "optB88-vdW": 0.46, "HSE06-D3(BJ)": 0.51, "ωB97M-V": 0.56, "spread": "0.10 eV (20%)"}, "reaction_energy_with_the_by_product_in_the_gas_eV": {"r²SCAN+rVV10": 0.11, "rev-vdW-DF2": 0.05, "optB88-vdW": -0.16, "HSE06-D3(BJ)": 0.19, "ωB97M-V": -0.04, "spread": "0.35 eV (318%)"}, "the_same_with_the_product_settled_to_a_lower_form_which_the_rates_do_not_use_eV": {"r²SCAN+rVV10": -0.09, "rev-vdW-DF2": -0.18, "optB88-vdW": -0.37, "HSE06-D3(BJ)": -0.01, "ωB97M-V": -0.22, "spread": "0.36 eV"}, "desorption_barrier_of_the_by_product_eV": {"r²SCAN+rVV10": 0.18, "rev-vdW-DF2": 0.17, "optB88-vdW": 0.13, "HSE06-D3(BJ)": 0.24, "ωB97M-V": 0.07, "spread": "0.17 eV (94%)"}, "vibrations": "calculated", "log10_prefactor_per_second_at_500_C": 11.1, "notes_on_the_results": {"doubts": ["Bonds other than its own changed too, and the energies include that."]}}, "log10_rate_of_the_fastest_reaction_per_site_per_second": {"r²SCAN+rVV10": [-3.3, -2.7, -2.3], "rev-vdW-DF2": [-3.5, -2.9, -2.4], "optB88-vdW": [-2.9, -2.4, -1.9], "HSE06-D3(BJ)": [-3.3, -2.7, -2.2], "ωB97M-V": [-3.7, -3.1, -2.6], "spread": [0.8, 0.7, 0.7]}}}, "comparison": {"about": "These are calculated steps on ideal slabs, and no forecast of whether or where a film grows, even where the methods agree. A rule that we built on such steps called 22 of 50 published cases of selective deposition rightly (44%), where always saying “no selectivity” gets 25. What follows comes from the same states as the rates above. The precursor's uptake is how often an empty site gains it for at least a second. Where the bound molecule stays that long, every collision is assumed to count, less any that a calculated saddle before that state turns back. Otherwise it's the collisions times the chance of its likeliest reaction that leaves its central atom there. It has a range where a product can fall back or carry that atom off, or where the whole molecule, if it ignored its neighbours, would fill most sites but leaves within a second, as the further step that uses that state up takes a second or no time. Where r²SCAN+rVV10 has a by-product leave within that second, its calculated exit is the further step, and gives no range.", "log10_of_the_precursor's_uptake_on_bare Ge_over_that_on_SiO₂": {"r²SCAN+rVV10": ["1.6 to 3.9", "-0.2 to 3.6", "-1.6 to 3.3"], "rev-vdW-DF2": ["-1.1 to 3.2", "-2.5 to 2.9", "-3.6 to 2.7"], "optB88-vdW": ["-1.5 to 2.5", "-2.9 to 2.3", "-4.0 to 2.2"], "HSE06-D3(BJ)": ["1.7 to 3.9", "-0.1 to 3.5", "-1.5 to 3.2"], "spread": [3.2, 2.8, 2.5]}, "at_500_C": "By r²SCAN+rVV10, on bare Ge the precursor is taken up by reacting (B₂H₆ → B₂H₅* + H*), at about 10^-3 s⁻¹, or at about 10^1 s⁻¹ if that product, which can fall back, is used up at once. On SiO₂ the precursor is taken up by reacting (O–H* + B₂H₆ → O–BH₂* + BH₃* + H₂, with further changes of bonds), at about 10^-3 s⁻¹. Its calculated uptake is left undecided between the two by all 4 methods."}}